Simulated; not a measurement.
{"formula": "C16H30N2NiO10", "space_group": "P-1", "property": "orbital make-up of the electronic states", "method": {"name": "r²SCAN+rVV10, with Löwdin's projections of the states", "program": "our DFT code", "known_error": "In our tests on 61 crystals, our DFT code and VASP agreed within 0.05 eV on a centre and 1 point on a share nine times in ten, but another choice of orbitals often changes a share by 10 to 60% of itself, and typically moves a centre by 0.1 eV, or by 0.3 for an early metal's d and 0.7 for a metal's p."}, "notes": ["Our DFT code projects the states on free atoms' orbitals, made orthogonal by Löwdin's method, and our own script averages over energy, so counts and shares are approximate.", "A shell's centre is the mean energy of the middle 80% of its filled states, over all its element's atoms, and its marks are the means around their 10% and 90% points. Its count includes its share of the bonds, so a formally empty shell has one too.", "Energies are from the valence-band top, and states are counted down to −12 eV. A shell may have gaps between its marks, so its centre is a mean and needn't be a level. Weight in a distant band can pull a mark far out, and the centre too.", "The shares of the highest filled and the lowest empty state are means over any states that are degenerate with them. Those within 0.3 eV can differ, since a flatter band nearby can outweigh that state.", "The rest of the states lies in shells that aren't named, such as most elements' outer s, or in no orbital, as between the atoms. Most metals' empty p shells aren't projected on, so their neighbours' counts and shares take in part of that weight.", "The remaining notes are on the crystal's structure and ground state.", "Without a U, the gap in r²SCAN+rVV10 of a compound with moments on an open d shell can be several times too narrow.", "r²SCAN+rVV10 can choose the wrong magnetic order, or give one to a crystal that really has none."], "caution": "Some of these results are doubtful; see the notes after them.", "values": {"filled_shells": {"N 2p": {"electrons_per_atom": 3.5, "centre_eV": -5.55, "lower_mark_eV": -10.5, "upper_mark_eV": -1.3}, "H 1s": {"electrons_per_atom": 0.6, "centre_eV": -6.26, "lower_mark_eV": -10.9, "upper_mark_eV": -2.9}, "Ni 3d": {"electrons_per_atom": 8.3, "centre_eV": -1.75, "lower_mark_eV": -4.5, "upper_mark_eV": -0.7}, "C 2p": {"electrons_per_atom": 2.7, "centre_eV": -6.14, "lower_mark_eV": -9.4, "upper_mark_eV": -2.9}, "O 2p": {"electrons_per_atom": 4.7, "centre_eV": -4.76, "lower_mark_eV": -9.0, "upper_mark_eV": -1.4}}, "shares_within_0.3_eV_of_the_valence_band_top_percent": {"O 2p": 50, "C 2p": 18, "Ni 3d": 13, "N 2p": 12, "H 1s": 4, "the rest": 4}, "shares_within_0.3_eV_of_the_conduction_band_bottom_percent": {"Ni 3d": 79, "O 2p": 8, "N 2p": 5, "C 2p": 2, "H 1s": 2, "the rest": 4}, "shares_of_the_highest_filled_state_percent": {"O 2p": 34, "N 2p": 23, "Ni 3d": 21, "C 2p": 12, "H 1s": 5, "the rest": 5}, "shares_of_the_lowest_empty_state_percent": {"Ni 3d": 83, "O 2p": 10, "C 2p": 1, "H 1s": 1, "the rest": 4}, "other_spins_edge_below_the_valence_band_top_eV": 0.16, "other_spins_edge_above_the_conduction_band_bottom_eV": 0.49, "top_and_bottom_have_opposite_spins": true}, "structure": {"cell": {"a": 7.325, "b": 8.119, "c": 8.976, "alpha": 100.46, "beta": 113.4, "gamma": 95.77}, "sites": [["N", "2i", 0.2327, 0.9062, 0.165], ["H", "2i", 0.0732, 0.1243, 0.634], ["H", "2i", 0.1003, 0.2631, 0.8217], ["H", "2i", 0.1125, 0.6453, 0.0816], ["H", "2i", 0.1284, 0.9139, 0.7586], ["H", "2i", 0.1569, 0.3238, 0.2023], ["H", "2i", 0.2093, 0.7286, 0.9538], ["H", "2i", 0.2667, 0.8255, 0.3876], ["H", "2i", 0.2443, 0.0404, 0.3934], ["H", "2i", 0.4119, 0.2501, 0.3762], ["H", "2i", 0.3934, 0.6065, 0.3454], ["H", "2i", 0.4081, 0.5355, 0.0844], ["H", "2i", 0.4475, 0.0052, 0.0924], ["H", "2i", 0.4429, 0.2581, 0.8533], ["H", "2i", 0.5081, 0.2955, 0.2332], ["H", "2i", 0.4508, 0.9933, 0.6928], ["Ni", "1a", 0, 0, 0], ["C", "2i", 0.0377, 0.1338, 0.7421], ["C", "2i", 0.0655, 0.6281, 0.5542], ["C", "2i", 0.0716, 0.4971, 0.4209], ["C", "2i", 0.1889, 0.9106, 0.314], ["C", "2i", 0.2384, 0.7319, 0.0841], ["C", "2i", 0.3928, 0.2114, 0.247], ["C", "2i", 0.4184, 0.0279, 0.2038], ["C", "2i", 0.435, 0.6661, 0.1599], ["O", "2i", 0.1348, 0.0201, 0.8399], ["O", "2i", 0.1453, 0.7817, 0.6185], ["O", "2i", 0.1562, 0.4932, 0.3235], ["O", "2i", 0.1944, 0.2302, 0.1372], ["O", "2i", 0.5047, 0.6692, 0.332]], "relaxed_in": "r²SCAN+rVV10", "starting_structure": "a measured one from the Crystallography Open Database"}, "ground_state": {"method": "r²SCAN+rVV10", "program": "our DFT code", "energy_above_hull_meV_per_atom": 196, "magnetic_order": "ferromagnetic", "kind_of_order_is_decided_in_this_method": false}, "notes_on_the_results": {"notes": ["What a shell has below the lowest energy that is counted, as in the 2s bands of N, O and F, is left out, so its count can be short. That limit may run through a band here, so the marks and centres of N 2p and H 1s may depend on it.", "The remaining notes are on the crystal's structure and ground state.", "Its volume ends 7% smaller than in the measured structure from which it began. The calculation leaves out thermal and zero-point expansion.", "The magnetic order is undecided, since the lowest states are too close to rank with confidence. The spins lie 7.3 Å or more apart and hardly couple, so they would be paramagnetic at all but the lowest temperatures."]}, "run_times": {"this_property": ["Our DFT code, r²SCAN+rVV10 single point with density of states (59 atoms, 4×4×4 k-mesh, 441-point k-mesh for the density of states, spin-polarised): 5.9 min on 16 vCPUs (AMD EPYC)."]}}